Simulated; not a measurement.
{"formula": "La3Nb2N5Se2", "space_group": "I4/mmm", "property": "elastic stiffness", "method": {"name": "r²SCAN, from the stresses under small strains with the atoms relaxed, at 0 K", "program": "dft", "known_error": "In our tests of r²SCAN on semiconductors and insulators without moments, the bulk modulus was typically 6% from the measured one (167 crystals), and the shear modulus 4%, mostly too high (57). The strained cells have tetrahedra with Blöchl's correction."}, "caution": "Some of these results are doubtful; see the notes after them.", "values": {"bulk_modulus_GPa": null, "shear_modulus_GPa": null, "young_modulus_GPa": null, "poisson_ratio": null, "elastically_stable": null, "elastic_constants_GPa": null, "density_g_per_cm3": 6.76}, "structure": {"cell": {"a": 4.118, "c": 24.051}, "sites": [["La", "2a", 0, 0, 0], ["La", "4e", 0, 0, 0.1608], ["Nb", "4e", 0, 0, 0.419], ["N", "2b", 0, 0, 0.5], ["N", "8g", 0, 0.5, 0.0891], ["Se", "4e", 0, 0, 0.2979]], "relaxed_in": "r²SCAN", "starting_structure": "a calculated one from the Alexandria database"}, "ground_state": {"method": "r²SCAN", "program": "dft", "energy_above_hull_meV_per_atom": 0, "magnetic_order": "none"}, "notes_on_the_results": {"notes": ["Two cells with opposite strains lie on average 3.72 meV per atom lower than they would if their stress were linear in the strain, so the stresses give no reliable elastic constants. That happens where a strain of 1 to 3% tips the atoms towards another arrangement.", "A linear fit to the stresses all the same gives, in GPa, C₁₁ = 249, C₁₂ = 135, C₁₃ = 66.2, C₃₃ = 143, C₄₄ = 56.1, C₆₆ = 121 (atoms relaxed under strains of about 2%, x along a and y in the plane of a and b). Hill's mean of those gives a bulk modulus of 122 GPa and a shear modulus of 67.6 GPa. These numbers may be far off, and don't count as results.", "The remaining notes are on the crystal's structure and ground state.", "In r²SCAN, a gap as narrow as this crystal's is often half the real one, or less."]}, "run_times": {"this_property": ["r²SCAN relaxation in a fixed cell for the elastic constants, 5 runs (12 atoms, 17×17×17 k-mesh): from 61 s (7 steps) to 2.3 min (11 steps) on 16 vCPUs (AMD EPYC), summing to 7.5 min.", "r²SCAN single point for the elastic constants (12 atoms, 17×17×17 k-mesh): 42 s on 16 vCPUs (AMD EPYC).", "Together these used 2.2 vCPU-hours."]}}